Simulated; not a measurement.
{"material": "amorphous SiO₂/largely crystalline HfO₂ with an oxide layer of 75% Pr and 25% Sc", "family": "dipole layers between amorphous silica and largely crystalline hafnia", "design": {"dopant": "Pr", "codopant": "Sc", "share": 25}, "added_cations_1e14_per_cm2": {"Pr": 5.44, "Sc": 1.81}, "method": "Learned potentials made this structure. NEP89 quenched the two films, and PET-MAD relaxed them, and then, with every mass set to 25 u, melted the middle of the stack at 5000 K, held it at 3200 K for 4.5 ps, cooled it to 1400 K in 9 ps and then to 100 K, and relaxed it. r²SCAN in our DFT code at 500 eV (PAW, Γ point, dipole correction) then relaxed it for up to 12 steps, towards 0.12 eV/Å. Atoms tagged 0 stayed where the potentials put them, and those tagged 2 moved as one body. The undoped stacks' and crystalline oxides' values were calculated beforehand in our DFT code, with the same PAW files. A threshold shift is the vacuum step of a blank, which is the same stack with a layer of HfO₂, less this stack's. The learned potential is poor for open 4f shells, so it melted La in place of Pr, and only the DFT relaxation tells the two apart. There Pr is trivalent, with its 4f electrons held in the core, so their levels are left out of the gap.", "check_against_measurements": "This method missed its check: for six elements, differences between mean shifts were 0.32 V off, where 0.25 was allowed and predicting no change gives 0.44. That supports a large change's direction, and not its size. The other quantities are unchecked. No measured shift was compared for Pr. Measured with Sc alone, in other stacks: −0.05 V for a whole film of its oxide, with fixed charge taken out (Adachi et al., ECS Transactions 11(4), 157, 2007).", "limits": "There is no silicon channel, gate metal or fixed charge, and the layer was put at the interface by hand. The potentials have no explicit long-range electrostatics. PET-MAD's energies favour large dipoles more than r²SCAN's do, so it probably exaggerates differences between layers. The slab's free faces can set its gap. The melt's height is fixed by an assumed volume for each oxide, which the added thickness mostly repeats.", "note": "This is one small glass. Its step scatters from glass to glass by 0.6 to 1.2 V, depending on the layer, so only the mean of many is a prediction. A state's shares are as our DFT code divides it among the atoms, and another division would give other shares.", "caution": "Some of these results are doubtful; see the notes after them.", "zero_of_the_shifts": "The blank only adds HfO₂ to HfO₂, which should shift nothing, yet its vacuum step lies 0.26 ± 0.05 V from that of the stack with no layer, for an unknown cause. So the zero of these shifts is unsure by about that much, and those from the blank were mostly more negative than the measured ones.", "threshold_shift_of_all_cells_V": {"mean": -0.651, "standard_error": 0.072, "cells": 128, "mean_from_the_stack_with_no_layer": -0.387}, "r2SCAN": {"vacuum_step_hafnia_less_silica_eV": -0.109, "slab_gap_eV": 4.022, "highest_filled_state_shares": {"O": 0.95, "Si": 0.0, "Hf": 0.05, "Pr": 0.0, "Sc": 0.0}, "lowest_empty_state_shares": {"O": 0.62, "Si": 0.18, "Hf": 0.01, "Pr": 0.2, "Sc": 0.0}, "threshold_shift_V": -1.416, "largest_force_left_eV_per_angstrom": 0.081, "dopants": {"Pr": {"effective_coordination_number": 5.01, "oxygen_bond_angstrom": 2.392, "share_of_its_oxygens_on_Si": 0.59, "share_of_its_oxygens_on_Hf": 0.41}, "Sc": {"effective_coordination_number": 4.48, "oxygen_bond_angstrom": 2.052, "share_of_its_oxygens_on_Si": 0.38, "share_of_its_oxygens_on_Hf": 0.62}}, "Si_O_Si_bridges": 42, "oxygens_on_one_Si": 12, "O_O_bonds": 0}, "structure_from_the_learned_potentials": {"cell_angstrom": [10.5, 10.5, 29.0], "elements": "O Si Si O O O Si O O O O Si O Si Si O Si Si O O O Si Si O O O O O O O O O Si O O O Si Si O O O Si O O O O Si O Si O Si O O O O Si O O Si Si O O Si Si O O Si O Si O O O Hf O O Hf O O Hf O O O Hf Hf Hf O O Hf O O Hf O O Hf O O O Hf O O O O O O Hf Hf O O O O O O O O O O O Hf Hf O O O O O O Hf Hf O O Hf O O Hf Hf Hf O O O O Hf O Hf Hf Hf O O O O Pr Sc O Pr O O O Pr O O Pr O Pr Sc Pr O", "tags": "11011110011110101111101110110111100101000000001100000110011111001001000012212211222112212211122211111112211121121222122111212212221122222111122111111111111111111111", "positions_angstrom": [[1.569, 2.346, 9.11], [1.96, 8.593, 9.38], [0.545, 3.571, 8.765], [1.718, 10.033, 13.983], [10.491, 4.333, 10.073], [7.704, 2.712, 12.052], [4.043, 3.097, 15.425], [4.433, 6.752, 5.178], [5.133, 9.379, 5.674], [8.944, 9.238, 10.583], [4.823, 5.493, 9.436], [0.366, 4.708, 11.669], [9.323, 9.214, 14.871], [8.955, 9.348, 6.815], [6.992, 2.938, 15.484], [5.259, 4.156, 5.234], [6.674, 6.534, 12.933], [7.78, 8.1, 10.373], [4.342, 0.436, 13.014], [5.095, 0.442, 10.422], [8.108, 3.527, 14.456], [8.358, 6.497, 8.068], [4.315, 1.236, 11.638], [5.06, 2.74, 11.609], [10.164, 3.554, 12.655], [4.256, 7.725, 7.615], [8.542, 6.838, 9.643], [10.494, 6.175, 12.169], [6.817, 6.023, 7.992], [5.54, 3.064, 14.719], [7.223, 7.537, 11.764], [2.347, 7.327, 13.681], [6.17, 10.472, 9.325], [9.848, 2.943, 7.791], [9.446, 10.3, 8.029], [3.491, 1.678, 15.977], [4.066, 5.213, 5.612], [1.673, 1.013, 10.024], [5.896, 3.523, 7.644], [5.955, 1.586, 5.719], [10.474, 4.151, 5.501], [6.244, 3.152, 6.098], [1.408, 8.662, 7.852], [2.59, 8.597, 5.611], [10.284, 9.016, 5.889], [8.441, 7.936, 7.388], [6.455, 3.597, 11.511], [0.028, 0.708, 10.295], [6.064, 0.06, 6.332], [7.864, 3.404, 5.912], [1.165, 8.214, 6.318], [2.559, 4.74, 5.164], [1.379, 4.453, 7.668], [7.639, 0.734, 9.561], [2.664, 1.416, 11.282], [1.242, 4.994, 6.116], [0.971, 6.608, 6.147], [2.805, 7.06, 9.431], [8.846, 2.759, 13.217], [9.164, 0.069, 9.614], [6.578, 8.871, 9.548], [6.838, 4.023, 9.972], [9.262, 3.897, 6.576], [3.867, 6.323, 8.405], [1.287, 8.382, 10.804], [5.434, 0.229, 7.832], [4.122, 8.143, 6.017], [2.413, 10.193, 9.412], [6.134, 4.733, 8.706], [9.126, 5.378, 7.218], [7.634, 10.082, 6.175], [3.843, 5.244, 7.211], [3.566, 2.229, 18.185], [5.514, 7.701, 22.019], [5.513, 10.425, 21.826], [0.287, 2.214, 18.349], [9.014, 7.701, 22.018], [7.266, 5.215, 23.78], [0.238, 7.491, 18.448], [4.134, 4.057, 16.736], [9.016, 10.424, 21.826], [0.263, 2.774, 23.83], [9.014, 3.922, 23.407], [9.017, 4.811, 19.683], [7.414, 2.225, 18.265], [3.763, 5.216, 23.78], [9.012, 2.45, 22.018], [3.768, 7.632, 18.48], [3.763, 8.024, 23.832], [7.263, 2.773, 23.836], [9.036, 10.12, 19.691], [0.209, 1.039, 20.102], [1.852, 3.49, 17.987], [9.015, 9.171, 23.409], [0.264, 8.023, 23.832], [0.264, 10.466, 23.783], [8.939, 6.221, 18.305], [1.998, 4.817, 19.68], [5.519, 6.24, 18.241], [5.481, 1.374, 18.218], [7.218, 6.295, 20.219], [5.467, 8.844, 18.224], [9.037, 8.699, 18.058], [0.263, 5.216, 23.78], [2.014, 3.921, 23.407], [7.256, 7.617, 18.574], [3.871, 3.763, 19.575], [6.856, 3.82, 16.823], [7.264, 10.464, 23.783], [7.333, 1.104, 20.078], [0.301, 3.728, 19.949], [9.015, 5.175, 21.823], [2.018, 0.932, 18.224], [2.014, 10.424, 21.826], [5.514, 5.175, 21.824], [5.514, 2.45, 22.02], [9.015, 0.835, 18.025], [5.514, 3.922, 23.407], [7.263, 6.586, 22.307], [0.261, 1.707, 16.19], [0.17, 6.956, 16.334], [0.234, 8.983, 19.942], [2.014, 2.45, 22.018], [7.104, 7.517, 16.541], [3.764, 2.774, 23.833], [3.763, 1.335, 22.308], [5.491, 4.982, 19.793], [7.264, 8.023, 23.834], [2.013, 5.175, 21.824], [2.014, 9.171, 23.408], [0.301, 6.26, 20.125], [3.742, 1.093, 20.111], [0.263, 6.585, 22.306], [5.515, 9.172, 23.409], [0.262, 1.335, 22.307], [2.013, 7.702, 22.016], [3.764, 10.465, 23.784], [7.426, 1.488, 16.056], [2.001, 8.67, 18.171], [2.002, 10.095, 19.725], [2.044, 6.162, 18.184], [7.263, 1.336, 22.309], [3.763, 6.586, 22.306], [5.476, 10.307, 19.676], [3.75, 6.316, 20.164], [7.27, 9.101, 19.966], [9.126, 3.382, 18.175], [6.294, 5.032, 12.294], [0.287, 8.434, 12.879], [8.841, 7.514, 15.665], [7.707, 6.475, 14.161], [3.682, 9.14, 14.512], [2.945, 3.782, 14.439], [9.441, 1.371, 13.776], [7.096, 3.772, 19.622], [3.25, 6.187, 11.962], [3.759, 9.068, 19.986], [3.778, 7.276, 16.308], [2.052, 5.743, 15.884], [5.199, 7.022, 13.453], [5.732, 5.89, 15.898], [9.211, 0.524, 15.774], [1.446, 1.771, 14.2], [1.961, 4.459, 11.784]]}, "structure_after_r2SCAN": {"cell_angstrom": [10.5, 10.5, 29.0], "elements": "O Si Si O O O Si O O O O Si O Si Si O Si Si O O O Si Si O O O O O O O O O Si O O O Si Si O O O Si O O O O Si O Si O Si O O O O Si O O Si Si O O Si Si O O Si O Si O O O Hf O O Hf O O Hf O O O Hf Hf Hf O O Hf O O Hf O O Hf O O O Hf O O O O O O Hf Hf O O O O O O O O O O O Hf Hf O O O O O O Hf Hf O O Hf O O Hf Hf Hf O O O O Hf O Hf Hf Hf O O O O Pr Sc O Pr O O O Pr O O Pr O Pr Sc Pr O", "tags": "11011110011110101111101110110111100101000000001100000110011111001001000012212211222112212211122211111112211121121222122111212212221122222111122111111111111111111111", "positions_angstrom": [[1.569, 2.363, 9.128], [1.936, 8.6, 9.385], [0.545, 3.571, 8.765], [1.586, 10.07, 13.807], [10.349, 4.356, 9.981], [7.653, 2.638, 11.87], [3.871, 3.219, 15.037], [4.433, 6.752, 5.178], [5.133, 9.379, 5.674], [8.942, 9.241, 10.566], [4.824, 5.502, 9.432], [0.288, 4.728, 11.555], [9.089, 9.218, 14.581], [8.955, 9.348, 6.815], [6.82, 3.025, 15.124], [5.259, 4.156, 5.234], [6.563, 6.496, 12.776], [7.783, 8.104, 10.331], [4.388, 0.411, 12.948], [5.054, 0.38, 10.376], [8.044, 3.549, 14.195], [8.358, 6.497, 8.068], [4.305, 1.209, 11.583], [5.02, 2.709, 11.471], [10.16, 3.495, 12.506], [4.256, 7.725, 7.615], [8.564, 6.844, 9.631], [10.356, 6.138, 12.145], [6.817, 6.023, 7.992], [5.375, 3.183, 14.341], [7.169, 7.541, 11.687], [2.202, 7.329, 13.581], [6.169, 10.463, 9.308], [9.848, 2.943, 7.791], [9.446, 10.3, 8.029], [3.296, 1.804, 15.59], [4.066, 5.213, 5.612], [1.65, 1.02, 10.025], [5.896, 3.523, 7.644], [5.955, 1.586, 5.719], [10.474, 4.151, 5.501], [6.244, 3.152, 6.098], [1.408, 8.662, 7.852], [2.59, 8.597, 5.611], [10.284, 9.016, 5.889], [8.441, 7.936, 7.388], [6.409, 3.56, 11.41], [0.006, 0.732, 10.282], [6.064, 0.06, 6.332], [7.864, 3.404, 5.912], [1.165, 8.214, 6.318], [2.559, 4.74, 5.164], [1.379, 4.453, 7.668], [7.625, 0.736, 9.545], [2.641, 1.399, 11.283], [1.242, 4.994, 6.116], [0.971, 6.608, 6.147], [2.791, 7.06, 9.399], [8.798, 2.726, 13.01], [9.147, 0.082, 9.609], [6.596, 8.867, 9.485], [6.87, 4.004, 9.91], [9.262, 3.897, 6.576], [3.867, 6.323, 8.405], [1.329, 8.342, 10.826], [5.434, 0.229, 7.832], [4.122, 8.143, 6.017], [2.373, 10.199, 9.407], [6.134, 4.733, 8.706], [9.126, 5.378, 7.218], [7.634, 10.082, 6.175], [3.843, 5.244, 7.211], [3.332, 2.38, 17.788], [5.256, 7.84, 21.594], [5.255, 10.563, 21.401], [0.041, 2.373, 17.945], [8.756, 7.839, 21.593], [7.008, 5.353, 23.355], [0.04, 7.653, 18.016], [3.946, 4.17, 16.359], [8.758, 10.563, 21.401], [0.005, 2.913, 23.405], [8.756, 4.06, 22.982], [8.761, 4.999, 19.226], [7.176, 2.356, 17.885], [3.505, 5.354, 23.356], [8.754, 2.589, 21.593], [3.522, 7.77, 18.118], [3.505, 8.162, 23.408], [7.006, 2.912, 23.411], [8.801, 10.252, 19.289], [-0.038, 1.178, 19.69], [1.604, 3.669, 17.538], [8.757, 9.31, 22.984], [0.007, 8.162, 23.407], [0.007, 10.604, 23.358], [8.66, 6.373, 17.767], [1.743, 4.955, 19.277], [5.287, 6.398, 17.886], [5.233, 1.53, 17.812], [7.006, 6.431, 19.789], [5.186, 9.024, 17.824], [8.805, 8.841, 17.61], [0.005, 5.354, 23.356], [1.757, 4.06, 22.982], [6.975, 7.79, 18.172], [3.615, 3.914, 19.16], [6.644, 3.935, 16.437], [7.006, 10.602, 23.358], [7.077, 1.25, 19.674], [0.049, 3.887, 19.528], [8.758, 5.313, 21.398], [1.785, 1.1, 17.82], [1.757, 10.562, 21.401], [5.257, 5.314, 21.4], [5.257, 2.589, 21.595], [8.773, 0.976, 17.653], [5.257, 4.06, 22.982], [7.006, 6.725, 21.882], [0.014, 1.804, 15.875], [0.03, 7.119, 15.912], [-0.002, 9.123, 19.51], [1.757, 2.588, 21.593], [6.763, 7.77, 16.163], [3.506, 2.913, 23.408], [3.506, 1.473, 21.884], [5.245, 5.104, 19.398], [7.007, 8.161, 23.41], [1.755, 5.313, 21.399], [1.756, 9.309, 22.983], [-0.0, 6.407, 19.674], [3.489, 1.244, 19.694], [0.005, 6.724, 21.881], [5.257, 9.31, 22.984], [0.005, 1.474, 21.883], [1.756, 7.84, 21.591], [3.506, 10.604, 23.359], [7.195, 1.564, 15.694], [1.777, 8.845, 17.742], [1.758, 10.254, 19.309], [1.809, 6.333, 17.823], [7.005, 1.474, 21.884], [3.506, 6.725, 21.882], [5.218, 10.467, 19.266], [3.505, 6.449, 19.765], [7.021, 9.258, 19.546], [8.877, 3.533, 17.77], [6.244, 4.998, 12.158], [0.179, 8.41, 12.919], [8.591, 7.563, 15.5], [7.53, 6.407, 14.047], [3.555, 9.18, 14.375], [2.754, 3.898, 14.079], [9.35, 1.313, 13.52], [6.845, 3.92, 19.202], [3.103, 6.304, 11.807], [3.501, 9.217, 19.603], [3.593, 7.357, 15.998], [1.871, 5.8, 15.552], [5.062, 6.99, 13.231], [5.534, 5.968, 15.599], [8.987, 0.538, 15.489], [1.296, 1.815, 13.972], [1.882, 4.521, 11.503]]}, "notes_on_the_results": {"known_limit": "Where our DFT code holds a lanthanide's 4f shell in the core, it uses pslibrary's PAW files with an added f projector. That projector was set by agreement with VASP, so a repeat in VASP isn't wholly independent. "}, "run_times": ["melt and quench of 2 cells with the learned potential PET-MAD, 64 runs (164 atoms): 2,229 to 6,141 s each on 4 vCPUs (AMD EPYC, Intel Xeon).", "r²SCAN relaxation in our DFT code, 128 runs (164 atoms): 141 to 1,591 s each on 16 vCPUs (AMD EPYC, Intel Xeon).", "HSE06 single point in our DFT code, 4 runs (164 atoms): 401 to 1,098 s each on 16 vCPUs (AMD EPYC, Intel Xeon)."]}